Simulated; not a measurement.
{"formula": "Sr2Mg5Zn5", "space_group": "Pmmm", "property": "electric field gradients and quadrupole couplings", "method": {"name": "r²SCAN", "program": "dft", "known_error": "In our tests on 74 crystals, 83 quadrupole couplings of various elements lay typically 10% from the measured ones, and within 25% four times in five, though small ones can be far off."}, "notes": ["The gradients are for atoms at rest. Vzz is the tensor's principal value of largest size. A coupling is the size of eQVzz/h, for the isotope's tabulated quadrupole moment Q (Stone, IAEA, INDC(NDS)-0833, 2021). A site's number counts its element's sites in the structure's order."], "caution": "Some of these results are doubtful; see the notes after them.", "values": {"sites": {"Sr1": {"Vzz_1e21_V_per_m2": -0.39, "asymmetry": 0.86, "isotope": "87Sr", "quadrupole_coupling_size_MHz": 2.89, "highest_NQR_line_MHz": 0.452}, "Sr2": {"Vzz_1e21_V_per_m2": -1.42, "asymmetry": 0.89, "isotope": "87Sr", "quadrupole_coupling_size_MHz": 10.5, "highest_NQR_line_MHz": 1.63}, "Mg1": {"Vzz_1e21_V_per_m2": 0.7, "asymmetry": 0.41, "isotope": "25Mg", "quadrupole_coupling_size_MHz": 3.35, "highest_NQR_line_MHz": 0.975}, "Mg2": {"Vzz_1e21_V_per_m2": -0.79, "asymmetry": 1.0, "isotope": "25Mg", "quadrupole_coupling_size_MHz": 3.78, "highest_NQR_line_MHz": 1.0}, "Mg3": {"Vzz_1e21_V_per_m2": -1.12, "asymmetry": 0.25, "isotope": "25Mg", "quadrupole_coupling_size_MHz": 5.37, "highest_NQR_line_MHz": 1.59}, "Zn1": {"Vzz_1e21_V_per_m2": 1.63, "asymmetry": 0.53, "Vzz_axis": "along b", "isotope": "67Zn", "quadrupole_coupling_size_MHz": 4.8, "highest_NQR_line_MHz": 1.37}, "Zn2": {"Vzz_1e21_V_per_m2": -2.06, "asymmetry": 0.37, "Vzz_axis": "along a", "isotope": "67Zn", "quadrupole_coupling_size_MHz": 6.09, "highest_NQR_line_MHz": 1.78}}}, "structure": {"cell": {"a": 4.542, "b": 5.74, "c": 10.205}, "sites": [["Sr", "1a", 0, 0, 0], ["Sr", "1g", 0, 0.5, 0.5], ["Mg", "1d", 0.5, 0, 0.5], ["Mg", "2q", 0, 0, 0.3178], ["Mg", "2r", 0, 0.5, 0.1656], ["Zn", "1f", 0.5, 0.5, 0], ["Zn", "4v", 0.5, 0.2534, 0.241]], "relaxed_in": "r²SCAN", "starting_structure": "a calculated one from the Alexandria database"}, "ground_state": {"method": "r²SCAN", "program": "dft", "energy_above_hull_meV_per_atom": 38, "magnetic_order": "none"}, "notes_on_the_results": {"notes": ["At Zn1, a coarser mesh of k-points changes the gradient by 7%.", "At Sr1, Sr2, Mg1, Mg2 and Mg3, a coarser mesh of k-points may change the gradient by up to a quarter, or by 0.04 × 10²¹ V/m² where it is small.", "Where the asymmetry is near 1, Vzz's sign and axis say little."]}, "run_times": {"this_property": ["r²SCAN single point with electric field gradients, 2 runs (12 atoms): 11 s (336 k-points) and 18 s (720 k-points) on 16 vCPUs (AMD EPYC)."]}}